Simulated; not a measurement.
{"formula": "Ti4Nb3Al", "space_group": "P4/mmm", "property": "orbital make-up of the electronic states", "method": {"name": "r²SCAN, with Löwdin's projections of the states", "program": "our DFT code", "known_error": "In our tests on 61 crystals, our DFT code and VASP agreed within 0.05 eV on a centre and 1 point on a share nine times in ten, but another choice of orbitals often changes a share by 10 to 60% of itself, and typically moves a centre by 0.1 eV, or by 0.3 for an early metal's d and 0.7 for a metal's p."}, "notes": ["Our DFT code projects the states on free atoms' orbitals, made orthogonal by Löwdin's method, and our own script averages over energy, so counts and shares are approximate.", "A shell's centre is the mean energy of the middle 80% of its filled states, over all its element's atoms, and its marks are the means around their 10% and 90% points. Its count includes its share of the bonds, so a formally empty shell has one too.", "Energies are from the Fermi level, and states are counted down to −17 eV. A shell may have gaps between its marks, so its centre is a mean and needn't be a level. Weight in a distant band can pull a mark far out, and the centre too.", "Densities of states are of both spins, and are converged to about 5%, except beside narrow peaks and in dips. Those at the Fermi level are averaged over about 0.1 eV, so beside a steep edge they take in its tail.", "The rest of the states lies in shells that aren't named, such as most elements' outer s, or in no orbital, as between the atoms. Most metals' empty p shells aren't projected on, so their neighbours' counts and shares take in part of that weight.", "The remaining notes are on the crystal's structure and ground state.", "r²SCAN can give a metal moments that are too large, or that the real one lacks, and can choose the wrong order."], "values": {"filled_shells": {"Ti 3d": {"electrons_per_atom": 2.8, "centre_eV": -1.26, "lower_mark_eV": -2.9, "upper_mark_eV": -0.3}, "Nb 4d": {"electrons_per_atom": 4.5, "centre_eV": -1.52, "lower_mark_eV": -3.1, "upper_mark_eV": -0.4}, "Al 3p": {"electrons_per_atom": 2.6, "centre_eV": -2.32, "lower_mark_eV": -4.0, "upper_mark_eV": -0.6}}, "states_at_the_fermi_level_per_eV_per_atom": 1.0, "mean_states_per_eV_per_atom_in_ranges_from_the_fermi_level": {"−1.5 to 0 eV": 1.38, "−0.3 to 0 eV": 1.13, "0 to 0.3 eV": 0.84, "0 to 1.5 eV": 0.89}, "shares_at_the_fermi_level_percent": {"Ti 3d": 47, "Nb 4d": 36, "Al 3p": 3, "the rest": 14}, "states_at_the_fermi_level_per_eV_per_atom_of_its_element": {"Ti 3d": 0.93, "Nb 4d": 0.97, "Al 3p": 0.27}}, "structure": {"cell": {"a": 4.587, "c": 6.551}, "sites": [["Ti", "4i", 0, 0.5, 0.247], ["Nb", "1a", 0, 0, 0], ["Nb", "1b", 0, 0, 0.5], ["Nb", "1c", 0.5, 0.5, 0], ["Al", "1d", 0.5, 0.5, 0.5]], "relaxed_in": "r²SCAN", "starting_structure": "a calculated one from the Alexandria database"}, "ground_state": {"method": "r²SCAN", "program": "our DFT code", "energy_above_hull_meV_per_atom": 58, "magnetic_order": "antiferromagnetic"}, "notes_on_the_results": {"notes": ["Within 1.5 eV of the Fermi level the density of states, per eV and atom and averaged over about 0.1 eV, is highest (1.90) at −0.75 eV. It stays above half of that from −1.68 to +0.03 eV, which reaches beyond those 1.5 eV. Within 1.5 eV of the Fermi level it is lowest (0.42) at +1.05 eV."]}, "run_times": {"this_property": ["Our DFT code, r²SCAN single point with density of states (8 atoms, 384 k-points, 1,960-point k-mesh for the density of states, spin-polarised): 55 s on 16 vCPUs (AMD EPYC)."]}}